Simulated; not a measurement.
{"formula": "Sn4BiSb5", "space_group": "I4/mmm", "property": "relaxed structure and formation energy", "method": {"name": "r²SCAN+rVV10", "program": "our DFT code"}, "notes": ["A learned potential took the relaxation's first steps, and DFT finished it. No distortion of lower symmetry was looked for, except any that an order of spins or orbitals brings, so the crystal may be unstable against one.", "The values with spin–orbit coupling rest on a further run, with no atom moved. All the others leave it out. In our tests on six compounds, our DFT code and VASP differed by 0.01 eV per atom on average in the coupling's effect on the formation energy.", "The hull is built from a list of measured and predicted phases of these elements, in the same method. Most of those were relaxed by a learned potential and then loosely by DFT, which in a few left the potential's cell as it was.", "Without spin–orbit coupling, which lowers free atoms of Tl, Pb, Bi and Po, the cohesive energy is too high.", "The states at the Fermi level are averaged over about 0.1 eV.", "A label such as Sn1 counts that element's sites, in the structure's order.", "Our list of phases has no other structure of this formula, so none was compared."], "values": {"formation_energy_eV_per_atom": 0.007, "energy_above_hull_meV_per_atom": 21, "cohesive_energy_eV_per_atom": 3.03, "band_gap_eV": 0.0, "states_at_fermi_level_per_eV_per_atom": 0.43, "unenhanced_sommerfeld_coefficient_mJ_per_K2_per_mol_of_atoms": 1.01, "density_g_per_cm3": 7.38, "volume_Å3_per_atom": 29.08, "magnetic_order": "none", "formation_energy_with_spin_orbit_eV_per_atom": 0.017, "band_gap_with_spin_orbit_eV": 0.0, "states_at_fermi_level_with_spin_orbit_per_eV_per_atom": 0.45, "dimensions_of_bonding": 3, "is_polar": false, "nearest_neighbours_Å": {"Sn–Sb": 3.02, "Bi–Sb": 3.08}, "neighbours": {"Sn1": "6 Sb (1 at 3.02, 1 at 3.04 and 4 at 3.08 Å) [octahedron]", "Sn2": "6 Sb (1 at 3.05, 1 at 3.06 and 4 at 3.08 Å) [octahedron]", "Bi": "6 Sb (4 at 3.08 and 2 at 3.13 Å) [octahedron]", "Sb1": "2 Sn at 3.06 Å and 4 Bi at 3.08 Å", "Sb2": "5 Sn (1 at 3.02 and 4 at 3.08 Å) and 1 Bi at 3.13 Å", "Sb3": "6 Sn (1 at 3.04, 1 at 3.05 and 4 at 3.08 Å) [octahedron]"}, "lowest_mixture_of_other_formulas": [{"formula": "SnSb", "space_group": "C2/m", "share_of_atoms": 0.8, "formation_energy_eV_per_atom": -0.014, "structure_is_by_analogy": true}, {"formula": "BiSb", "space_group": "R3m", "share_of_atoms": 0.2, "formation_energy_eV_per_atom": -0.015, "structure_is_from": "the Materials Project"}], "energy_above_that_mixture_meV_per_atom": 21}, "structure": {"cell": {"a": 4.36, "c": 30.605}, "sites": [["Sn", "4e", 0, 0, 0.2009], ["Sn", "4e", 0, 0, 0.3999], ["Bi", "2a", 0, 0, 0], ["Sb", "2b", 0, 0, 0.5], ["Sb", "4e", 0, 0, 0.1022], ["Sb", "4e", 0, 0, 0.3003]], "relaxed_in": "r²SCAN+rVV10", "before_relaxation": {"source": "a calculated one from the Alexandria database", "space_group": "I4/mmm", "cell": {"a": 4.41, "c": 31.084}, "sites": [["Sn", "4e", 0, 0, 0.2007], ["Sn", "4e", 0, 0, 0.4001], ["Bi", "2a", 0, 0, 0], ["Sb", "2b", 0, 0, 0.5], ["Sb", "4e", 0, 0, 0.1019], ["Sb", "4e", 0, 0, 0.3004]]}}, "notes_on_the_results": {"notes": ["The formation energy is relative to grey Sn, rhombohedral Bi and rhombohedral Sb.", "No moments survive from a start with parallel spins."], "on_the_method": {"known_error": "On compounds with a large volume per atom in our tests, it missed measured formation enthalpies by 0.06 eV per atom and volumes by 1.7% on average. Its competing phases and elements may have used any of our builds. Put on one zero, their energies agreed within 0.13 meV per atom in nine of ten, but about one magnetic run in fifty ended in another state."}}, "run_times": {"relaxation_and_ground_state": ["The learned potential PET-MAD, first guess at the structure, which DFT may not use (10 atoms): 12 s on 4 vCPUs (AMD EPYC).", "Our DFT code, r²SCAN+rVV10 single point, 4 runs (10 atoms): from 10 s (128 k-points, light settings) to 23 s (288 k-points) on 4 vCPUs (AMD EPYC), summing to 70 s.", "Our DFT code, r²SCAN+rVV10 relaxation, 2 runs (10 atoms): 8 s (144 k-points, 4 steps) and 11 s (288 k-points, 5 steps) on 16 vCPUs (AMD EPYC).", "Our DFT code, r²SCAN+rVV10 single point with band energies (10 atoms, 243 k-points, bands at 91 k-points): 13 s on 16 vCPUs (AMD EPYC).", "Our DFT code, r²SCAN+rVV10 single point with density of states (10 atoms, 81 k-points, 648-point k-mesh for the density of states): 9 s on 16 vCPUs (AMD EPYC).", "Our DFT code, r²SCAN+rVV10+SOC single point with density of states (10 atoms, 81 k-points, 648-point k-mesh for the density of states): 27 s on 16 vCPUs (AMD EPYC).", "Together these used 24 vCPU-minutes."]}}